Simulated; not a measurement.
{"material": "amorphous Ta₅₀Ba₃₀Al₂₀ oxide", "nominal_atomic_percent": {"Al": 7.02, "Ba": 10.53, "O": 64.91, "Ta": 17.54}, "how_its_cells_were_made": "The learned potential PET-MAD-S 1.6 cooled 6 melts of about 98 atoms (starting temperature 4300 to 4500 K) at 95 to 99 K/ps, with its pressure corrected to DFT's, to 45% of their starting temperature, and then to 300 K in a few ps. VASP, in r²SCAN+rVV10 without spin, then relaxed each glass's atoms and volume at 0 K. Springs kept the hot anions from pairing. So fast a quench leaves more disorder than a real glass has, and the composition may really crystallise or unmix.", "cell": "Number 4 of 6. One cell's values scatter about the glass's.", "atoms_in_the_cell": {"Al": 7, "Ba": 10, "O": 63, "Ta": 17}, "structure": {"method": "A learned potential's quench, last relaxed in r²SCAN+rVV10 by our DFT code.", "cubic_cell_side_angstrom": 11.456, "positions_angstrom": {"Al": [[10.33, 2.6, 1.9], [8.14, 8.04, 2.53], [8.84, 5.56, 7.31], [5.07, 8.51, 7.87], [10.56, 5.75, 9.91], [6.56, 10.89, 8.99], [6.24, 10.2, 1.58]], "Ba": [[10.74, 8.37, 4.91], [0.89, 8.73, 8.19], [6.66, 10.27, 5.17], [1.54, 3.05, 8.66], [6.84, 2.49, 2.3], [4.17, 7.14, 3.06], [0.28, 8.65, 1.12], [9.88, 2.97, 5.33], [7.56, 7.49, 10.47], [2.33, 3.07, 3.05]], "O": [[9.44, 6.37, 8.71], [2.34, 10.42, 9.78], [5.38, 2.88, 11.23], [3.08, 1.87, 5.51], [6.96, 8.59, 1.36], [4.97, 10.15, 2.87], [11.0, 11.11, 2.01], [0.27, 1.3, 4.81], [11.29, 1.29, 10.03], [6.28, 0.08, 0.4], [0.86, 5.39, 0.83], [9.55, 3.77, 0.8], [0.49, 2.12, 1.28], [2.23, 7.9, 10.67], [3.09, 4.45, 10.47], [4.29, 9.55, 0.57], [11.23, 6.81, 2.82], [6.81, 1.86, 6.69], [4.64, 4.17, 2.06], [5.03, 7.98, 9.59], [1.2, 10.05, 5.59], [9.04, 1.52, 8.9], [7.87, 4.2, 4.07], [4.93, 10.75, 9.76], [6.28, 5.58, 0.09], [2.39, 9.03, 2.59], [5.79, 5.89, 4.72], [4.88, 7.23, 6.77], [5.92, 4.16, 8.08], [9.61, 1.28, 0.4], [6.41, 9.64, 7.74], [10.81, 10.34, 10.78], [3.55, 9.39, 7.98], [3.53, 1.42, 9.54], [9.42, 5.96, 5.66], [9.35, 1.63, 3.02], [0.72, 4.05, 6.34], [8.68, 3.82, 7.54], [1.02, 7.03, 6.32], [2.52, 5.41, 4.28], [5.01, 3.71, 5.58], [10.74, 3.99, 9.82], [7.56, 7.91, 4.19], [4.64, 0.27, 6.97], [10.37, 10.38, 7.93], [9.49, 9.14, 2.51], [8.62, 6.29, 2.55], [7.48, 11.01, 2.64], [3.36, 5.13, 7.16], [0.8, 6.13, 9.54], [8.1, 10.42, 9.71], [2.56, 0.21, 3.58], [10.05, 6.42, 0.04], [1.83, 0.53, 7.41], [9.3, 10.75, 4.77], [7.21, 5.94, 6.69], [5.59, 1.19, 4.21], [6.39, 1.21, 9.23], [10.84, 4.02, 2.92], [3.87, 0.91, 1.05], [7.87, 3.39, 10.14], [1.79, 10.98, 0.76], [3.61, 6.29, 0.68]], "Ta": [[4.75, 4.68, 0.31], [4.93, 1.08, 10.98], [5.29, 5.36, 6.57], [9.8, 11.22, 9.4], [9.31, 11.11, 3.0], [7.73, 5.94, 4.63], [9.56, 2.7, 10.52], [4.99, 1.85, 5.77], [2.04, 5.93, 11.01], [1.68, 0.35, 5.35], [3.68, 9.12, 10.35], [10.36, 5.56, 1.85], [3.33, 11.39, 8.35], [1.88, 5.44, 6.0], [0.21, 0.45, 0.39], [3.22, 10.61, 2.17], [7.23, 2.8, 8.33]]}}, "density": {"method": "The volume that VASP's r²SCAN+rVV10 gave after the learned potential's quench.", "known_error": "It was 4% from the measured density (root mean square) in 45 oxide glasses and dense films.", "g_per_cm3": 6.24}, "thermal_conductivity": {"method": "Calculated by the harmonic theory of Allen and Feldman, in r²SCAN+rVV10 without spin, by our plane-wave PAW DFT code. That relaxed the cell's atoms again at its volume, to 0.003 eV/Å, and found its force constants by perturbation theory, at 500 eV and Γ. They were interpolated to 4×4×4 wavevectors, with the long-ranged forces of the Born charges. A mode's diffusivity sums its couplings to the others by the heat flux, and we gave that sum's delta function a Gaussian's standard deviation of 1.1 meV, which is four spacings of the lower half of the modes. The modes have Bose–Einstein statistics, and the structure is frozen at every temperature. Anharmonicity, the long free paths of sound waves, any electrons' heat and a film's interfaces are left out.", "known_error": "It usually reads low, and it failed its check on films. For about 55 bulk oxide glasses at room temperature, it gave a median 0.8 of the measured value, and 0.65 to 1.1 for eight in ten. About a quarter of those were measured as diffusivities, which we multiplied by our own heat capacities. For 19 oxide and nitride films the median was 0.8 too, but that range was 0.5 to 1.6, and it predicted the changes between one laboratory's films no better than assuming none. In–Zn and In–Ga–Zn oxides read 0.45 to 0.75, and no oxide of Hf or Zr could be checked. Other temperatures are nearly unchecked, and the cold values can be much lower still, as Si₃N₄'s was at 100 K.", "at_300_k_w_per_m_k": 0.5, "along_x_y_and_z_at_300_k_w_per_m_k": [0.504, 0.546, 0.451], "by_temperature_w_per_m_k": {"100 K": 0.288, "150 K": 0.366, "200 K": 0.424, "250 K": 0.467, "300 K": 0.5, "400 K": 0.544, "500 K": 0.57, "600 K": 0.586}}, "dielectric_response": {"method": "Perturbation theory in r²SCAN+rVV10 by our DFT code, on a shifted 2×2×2 mesh, with the ions' part from the harmonic modes at Γ. One soft mode can dominate that part in a cell.", "known_error": "These weren't themselves checked against measurements. In 356 oxide cells both constants were a median 2% above those of a method in VASP, whose static constant erred by about 25% against measured oxides. That one was 1.6 to 1.8 times too high for five of nine films with much La or Zr, and only 0.4 to 0.6 of the four highest measured constants, those of Nb₂O₅, SrTa₂O₆, LaLuO₃ and a bismuth borate.", "electronic_dielectric_constant": 3.47, "static_dielectric_constant": 13.4, "mean_born_charges_e": {"Al": 2.8, "Ba": 2.84, "O": -2.14, "Ta": 5.09}}, "run_times": ["r²SCAN+rVV10 relaxation, perturbation theory with a field and Allen–Feldman sums in our DFT code (97 atoms): 659 s on 16 vCPUs (AMD EPYC)."]}